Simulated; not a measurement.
{"formula": "NbFe4Si2", "space_group": "P4_2/mnm", "property": "magnetocrystalline anisotropy and orbital moments", "method": {"name": "r²SCAN with spin–orbit coupling, in the projected form, by second variation, summed by tetrahedra, without the spins' canting", "program": "dft", "known_error": "On 20 ferromagnetic metals in our tests, given their measured structures and orders, it had the measured easy direction for 16 and the anisotropy constant within a factor of two for 10, but another order can reverse its sign. r²SCAN has no unique form for spins that can tilt. On 60 random magnets with small cells, in the DFT code but with smearing, older PAW data and coarser k-meshes, the spin–orbit part in its multicollinear form, which we trust less, differed from the projected form's by a median of 21%, and had the other sign for 6."}, "notes": ["The anisotropy is for 0 K, and includes the dipolar energy. We haven't tested the orbital moments against measurements.", "The remaining notes are on the crystal's structure and ground state.", "r²SCAN puts the magnetic metals Cr, Fe and Co too low in energy beside many of their compounds, so one that has been made can seem unstable, most of all where that element is among its competing phases.", "r²SCAN can give a metal moments that are too large, or that the real one lacks, and can choose the wrong order."], "values": {"anisotropy_constant_MJ_per_m3": -1.32, "anisotropy_energy_meV_per_magnetic_atom": -0.18, "easy_plane_at_right_angles_to": "c", "direction_is_clear_of_the_k_point_error": true, "field_that_turns_it_out_of_the_plane_T": 2.7, "spin_magnetisation_T": 1.21, "orbital_moments_μB": {"spins along c": {"Nb": 0.012, "Fe": 0.057, "Si": -0.001}, "spins along a": {"Nb": -0.003, "Fe": 0.064, "Si": -0.002}}}, "structure": {"cell": {"a": 6.819, "c": 3.829}, "sites": [["Nb", "2a", 0, 0, 0], ["Fe", "8i", 0.1457, 0.6016, 0], ["Si", "4f", 0.2889, 0.2889, 0]], "relaxed_in": "r²SCAN", "starting_structure": "a calculated one from the Alexandria database"}, "ground_state": {"method": "r²SCAN", "program": "dft", "energy_above_hull_meV_per_atom": 120, "magnetic_order": "ferromagnetic"}, "notes_on_the_results": {"notes": ["Spin–orbit coupling is added to the collinear state by second variation. In r²SCAN the spin moments within atomic spheres are Fe 2.41, Si −0.07 μB.", "The spins lie in the plane at right angles to c. Along c they cost 0.183 meV per magnetic atom more, so K = −1.32 MJ/m³, to within about 0.07 from the k-points and how they are summed.", "In meV per magnetic atom, the energy along a less that along c is made of −0.173 from spin–orbit coupling in second variation with smearing, −0.020 from removing the smearing and +0.009 from the dipolar fields between the atoms (without a sample's shape). Half the change in each element's spin–orbit energy is Nb −0.050, Fe −0.121, Si +0.002. That splits what two elements cause together equally between them, and would add up to the first part if second order were exact.", "Orbital moments are means over a site's atoms, projected on orthogonalised (Löwdin) atomic orbitals, in second variation, and positive where parallel to the atom's spin.", "As a magnet it has no easy axis, and so no magnetic hardness.", "The dipolar part is summed over the spin density of the run without spin–orbit coupling. It leaves out each atom's field on itself, taking an atom to be all the points that lie nearest to it.", "In its projected form, r²SCAN sees the spin density only along the direction that is being tested, so a tilt of the spins away from that direction has no exchange field. Symmetry lets the spins cant when they lie along some of these directions. The projected form leaves out the energy of that canting, which can exceed the whole anisotropy, and reverse its sign.", "The finest k-mesh has 2,000 points. The directions' energies are summed on it by tetrahedra, which have no smearing but converge more slowly with the k-mesh. The density, the spin and orbital moments and the elements' shares have a Gaussian smearing of 0.1 eV. The PAW data and the cutoff, of 561 eV, are the defaults of the DFT code."]}, "run_times": {"this_property": ["r²SCAN single point (14 atoms, 250 k-points, spin-polarised): 76 s on 4 vCPUs (Intel Xeon).", "NumPy and SciPy, dipolar sum over the spin density: 22 s on 4 vCPUs (Intel Xeon).", "r²SCAN single point with force-theorem magnetic anisotropy, continued from the converged state (14 atoms, 250 k-points, 2,000-point k-mesh for the non-self-consistent bands, spin-polarised): 9.6 min on 4 vCPUs (Intel Xeon).", "Together these used 45 vCPU-minutes."]}}